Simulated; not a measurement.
{"formula": "PtAu6In", "space_group": "Amm2", "property": "optical response and colour of a metal", "method": {"name": "r²SCAN", "program": "dft", "known_error": "In our tests on 21 metals, its reflectance near 633 nm missed the measured one by 4 percentage points in the median, but by 19 to 28 in copper, TiN and AuAl₂, and in an earlier test by 38 in VN."}, "notes": ["The spectrum is that of independent particles, without local fields or spin–orbit coupling. The free electrons' damping isn't calculated, but taken as 0.1 eV. The transitions between bands are smeared by 0.1 eV, and their lifetimes, which would smooth peaks and dips, are left out.", "A reflectance is a flat surface's at normal incidence, and the colour is that of its mirror reflection in daylight. They and ε are means over polarisations. The film is free-standing and has that mean ε, and the sunlight is AM1.5G. The sphere is far smaller than the wavelength, and a value for a range is a mean over photon energy.", "r²SCAN puts the filled d bands of Au too high, so any transitions from them begin too low, in a true metal by some tenths of an eV.", "The lowest plasmon is taken as the first energy at which ε₁ rises through zero with an ε₂ under 2, or under 5 if that zero is sharp."], "structure": {"cell": {"a": 4.821, "b": 5.857, "c": 9.949}, "sites": [["Pt", "2a", 0, 0, 0], ["Au", "2a", 0, 0, 0.4943], ["Au", "2b", 0.5, 0, 0.6558], ["Au", "4d", 0, 0.2462, 0.7471], ["Au", "4e", 0.5, 0.2497, 0.4048], ["In", "2b", 0.5, 0, 0.1503]], "relaxed_in": "r²SCAN", "starting_structure": "a calculated one from the Alexandria database"}, "values": {"unscreened_plasma_energy_of_free_electrons_eV": 6.52, "least_unscreened_plasma_energy_over_polarisations_eV": 5.32, "polarisation_of_plasmon_and_onset": "along a", "lowest_plasmon_eV": null, "interband_onset_eV": null, "reflectance_percent": {"450 nm": 53, "550 nm": 63, "633 nm": 71, "650 nm": 72}, "permittivity_at_633_nm": {"ε1": -13, "ε2": 13}, "interband_ε2": {"0.5 eV": 55, "0.75 eV": 39, "1 eV": 36, "1.25 eV": 35, "1.5 eV": 20, "2 eV": 12, "3 eV": 8.3, "5 eV": 5.5}, "plasmonic_quality_−ε1/ε2_at_633_nm": 0.99, "colour_CIELAB": {"L*": 84, "a*": 2, "b*": 10, "C*": 10}, "sunlight_absorbed_by_an_opaque_piece_percent": 28, "daylight_through_a_10_nm_film_percent": 34, "width_of_hyperbolic_range_eV": 0.0, "absorption_of_a_small_sphere_in_water_um2_per_um3": {"400 to 700 nm": 24, "700 to 1350 nm": 3.1}, "mean_interband_ε2_from_800_to_2500_nm": 36}, "ground_state": {"method": "r²SCAN", "program": "dft", "energy_above_hull_meV_per_atom": 65, "magnetic_order": "none"}, "notes_on_the_results": {"notes": ["The free electrons' plasma energy is 6.52 eV (7.7 along a, 6.3 along b and 5.3 along c). The plasmon is given for light polarised along a, where the crystal conducts best. That polarisation's ε₁ first rises through zero at 5.23 eV, but with an ε₂ of 4.7 that is too damped to count as a plasmon. With such a loss a zero counts only if its width is under a fifth of its energy, and this one's width is 4.21 eV. That polarisation has no plasmon up to 24 eV.", "For light polarised along a, the ε₂ of the transitions between bands is already over 1 at 0.3 eV, the lowest energy that is looked at, so no onset is given.", "At 633 nm, depending on the polarisation, it reflects 75% along a, 69% along b and 70% along c, a contrast of 6 points.", "The absorption of a small sphere of it in water has no strong, clear peak between 0.5 and 5 eV, but rises to 72 μm² per μm³ by 5 eV. The sphere's plasmon needs ε₁ near −3.5 and a small ε₂.", "From 7.47 eV to 7.95 eV, ε₁ is negative for one polarisation and positive for another, and that is the widest of several such stretches. But to count as hyperbolic it has to be larger in size than ε₂ in both, and no such range is 0.05 eV wide. Within that stretch it comes nearest at 7.64 eV, where ε is 0.11 + 4.2i along a, −0.07 + 4.5i along b and 0.03 + 4.7i along c."]}, "run_times": {"this_property": ["r²SCAN single point with independent-particle optics (8 atoms, 504 k-points, 252-point k-mesh for the optics, 121 bands, k·p interpolation between the k-points): 2.4 min on 4 vCPUs (Intel Xeon)."]}}